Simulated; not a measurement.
{"formula": "HgGa2S4", "space_group": "I-4", "property": "the gap in a hybrid made for molecules, with unscreened exchange at long range", "method": {"name": "a long-range corrected hybrid, starting from the crystal as relaxed in r²SCAN", "program": "dft", "settings": {"hybrid": "LC-wPBE"}, "run_in": "LC-ωPBE", "as_run": ["The DFT code calculated the crystal as relaxed in r²SCAN, with no atom moved, in LC-ωPBE, which has no exact exchange at short range and 100% at long range, on PBE."], "in_general": "CAM-B3LYP (Yanai et al., 2004) and LC-ωPBE (Vydrov and Scuseria, 2006) lack a crystal's screening. Spin–orbit coupling and zero-point motion are left out. Allowing for those, in our tests CAM-B3LYP's gaps were 1 to 3 eV too wide in semiconductors and main-group oxides, and LC-ωPBE's 4 to 5, reaching 5 and 7 with partly filled d shells. CAM-B3LYP was within about 1 eV in alkali halides and alkaline-earth fluorides. The DFT code gives the levels and the moments. Our own scripts find the band edges, taking levels between the k-mesh's points from a like hybrid of shorter range."}, "notes": ["The DFT code calculated the crystal as relaxed in r²SCAN, with no atom moved, in LC-ωPBE, which has no exact exchange at short range and 100% at long range, on PBE."], "values": {"band_gap_by_LC-ωPBE_in_eV": 7.51}, "structure": {"cell": {"a": 5.588, "c": 10.26}, "sites": [["Hg", "2a", 0, 0, 0], ["Ga", "2b", 0, 0, 0.5], ["Ga", "2c", 0, 0.5, 0.25], ["S", "8g", 0.2306, 0.2269, 0.6365]], "relaxed_in": "r²SCAN", "starting_structure": "a measured one from the Crystallography Open Database"}, "notes_on_the_results": {"notes": ["Band gap (LC-ωPBE): 7.51 eV, direct, at Γ. r²SCAN's own gap is 2.05 eV, and direct."]}, "run_times": {"this_calculation": ["LC-ωPBE single point (7 atoms, 4×4×4 k-mesh): 30 s on 16 vCPUs (AMD EPYC).", "The DFT code, double-range-separated hybrid single point with band energies (7 atoms, 4×4×4 k-mesh, bands at 1 k-point): 39 s on 16 vCPUs (AMD EPYC).", "Together these used 18 vCPU-minutes."]}}